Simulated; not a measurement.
{"formula": "ZrTi2Si", "space_group": "Cmcm", "property": "plasma frequency and Fermi velocity", "method": {"name": "r²SCAN", "program": "The DFT code and BoltzTraP2 26.3.1", "known_error": "In our tests on 28 metals, its plasma frequencies missed the measured ones by 13% in the median and were mostly too high, most of all in the magnets Fe and FeSn, at 1.7 and 2.6 times the measured."}, "notes": ["BoltzTraP2 interpolated the bands from 258 irreducible k-points. The sums over the Fermi surface are at 300 K, without spin–orbit coupling. The plasma frequency is Drude's, unscreened. All electrons are taken to have one mean free path λ, which isn't calculated. Correlations that make electrons heavier are left out."], "values": {"plasma_frequency_eV": 3.16, "rms_fermi_velocity_1e5_m_per_s": 2.72, "resistivity_times_mean_free_path_1e-16_ohm_m2": 14.0, "lowest_plasma_frequency_eV": 1.99, "highest_plasma_frequency_eV": 3.95, "resistivity_times_mean_free_path_along_best_axis_1e-16_ohm_m2": 8.86, "resistivity_times_mean_free_path_along_worst_axis_1e-16_ohm_m2": 31.4}, "structure": {"cell": {"a": 3.507, "b": 10.197, "c": 7.941}, "sites": [["Zr", "4c", 0, 0.0562, 0.25], ["Ti", "8f", 0, 0.3605, 0.0424], ["Si", "4c", 0, 0.7669, 0.25]], "relaxed_in": "r²SCAN", "starting_structure": "a calculated one from the Alexandria database"}, "ground_state": {"method": "r²SCAN", "program": "dft", "energy_above_hull_meV_per_atom": 83, "magnetic_order": "none"}, "notes_on_the_results": {"notes": ["The plasma frequency is 3.95 eV along a, 3.21 along c and 1.99 along b, with a root mean square of 3.16. On their own k-mesh, these sums have 0.92 states per eV and atom at the Fermi level.", "The resistivity times λ is 8.86 × 10⁻¹⁶ Ω m² along a, 14.4 along c and 31.4 along b, with a harmonic mean of 14.0."]}, "run_times": {"this_property": ["r²SCAN single point with band energies (8 atoms, 324 k-points, bands at 120 k-points): 20 s on 4 vCPUs (Intel Xeon).", "r²SCAN single point with band energies, 2 runs (8 atoms, 324 k-points): 9 s (bands at 258 k-points) and 12 s (bands at 320 k-points) on 16 vCPUs (AMD EPYC).", "BoltzTraP2, band interpolation and Boltzmann transport, 2 runs (8 atoms, 6 bands): 3 s (120 irreducible k-points) and 3 s (258 irreducible k-points) on 4 vCPUs (Intel Xeon).", "Together these used 7.3 vCPU-minutes."]}}